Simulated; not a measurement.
{"material": "Cmcm ZrTe₅(010) on P6₃/mcm Zr₅Ge₃(0001)", "family": "joints between two conductors", "design": {"substrate": "Zr5Ge3", "film": "ZrTe5", "fit": 1}, "method": "One abrupt interface between two stoichiometric slabs in vacuum, at 0 K, with the film strained to the substrate. Indices are on the axes of each space group's standard setting. Each crystal was relaxed beforehand in r²SCAN+rVV10 in VASP. The learned potential PET-MAD ranked its faces and endings, and with D3 chose the arrangement, and but for magnetic metals and some other magnets set the film's thinning and inner displacements and each slab's far face, which DFT holds as they are. r²SCAN+rVV10 in our DFT code (PAW, 480 eV, dipole correction) relaxed up to 6 Å on each side of the interface, and the same atoms of each slab alone, for up to three pairs of endings. The values are those of the pair with the highest work of separation less the cost of its two cuts, which is the potential's less what the bare slabs gain in DFT.", "check_against_measurements": {"summary": "The works were compared with published values for 30 pairs. The 6 pairs of solid elements, whose values rest on estimated surface energies, were 0.27 J/m² off (root mean square), but the 24 of a metal on a carbide, nitride or boride, mostly measured as liquid drops and then raised by 28% (the median by which the solid metals' calculated surface energies exceed their liquids' measured surface tensions), were 1.3 J/m² too high on average, and their differences hardly beat predicting none (1.15 against 1.26 J/m²). The work functions of 41 faces, nearly all of elements, were 0.31 eV off, and 0.11 eV too low on average. Works between other compounds, and the distance, are unchecked. About a fifth of the library was added after this comparison: most of its magnets, ordered alloys and semimetals, every crystal of over 24 atoms, and those with Pr, Nd or a noble gas.", "properties": {"work of separation": {"bar": "missed, with an error in a change of 1.18 J/m², against a bar of 0.45 and 1.44 for predicting no change", "least_change_taken_as_resolved": "1.45 J/m²"}, "contact potential": {"bar": "missed, with an error in a change of 0.41 eV, against a bar of 0.30 and 0.82 for predicting no change", "least_change_taken_as_resolved": "0.45 eV"}}}, "warnings": ["Nothing tests how far the two crystals would react in time, or whether this interface could be grown. Other faces, endings or oxygen contents can give very different values."], "caution": "Some of these results are doubtful; see the notes after them.", "substrate": {"formula": "Zr5Ge3", "space_group": "P6_3/mcm", "lattice_lengths_A": [8.062, 8.062, 5.594], "face": "(0001)", "cells_in_the_ending": 1, "outer_planes_before_relaxing": "Zr₂, Zr₃Ge₃ at 1.4 Å, Zr₂ at 2.8 Å", "on_the_relaxed_bare_face": "each element's outermost atom lies at a depth of 0.0 Å for Zr and 1.2 Å for Ge", "bare_work_function_eV": 2.96}, "film": {"formula": "ZrTe5", "space_group": "Cmcm", "lattice_lengths_A": [4.016, 14.85, 13.684], "face": "(010)", "cells_in_the_ending": 1, "outer_planes_before_relaxing": "Te₂, ZrTe at 1.6 Å, Te₂ at 2.1 Å", "on_the_relaxed_bare_face": "each element's outermost atom lies at a depth of 0.0 Å for Te and 1.7 Å for Zr", "note": "The lattice lengths are the unstrained crystal's, and the bare levels the strained film's.", "bare_work_function_eV": 4.57}, "fit": "2 cells of ZrTe₅(010) on 2 of Zr₅Ge₃(0001), with [100] along [11-20], in 112.6 Å² and 128 atoms; the film is strained by +2.0% and +0.4% in the plane and −0.7% along its normal", "values": {"work_of_separation_J_per_m2": 2.19, "shortest_distance_across_A": 2.83, "contact_potential_eV": 1.61}, "standard_errors": {"contact_potential_eV": 0.13}, "definitions": {"work_of_separation_J_per_m2": "The energy to part the interface into two relaxed slabs, with the film still strained.", "shortest_distance_across_A": "The shortest distance between an atom of the substrate and one of the film.", "contact_potential_eV": "The film's work function less the substrate's, on the bare faces that join.", "standard_errors": "Rough allowances for tied endings, a field in a slab, charge in r²SCAN's bands or a semimetal's gap on the k-mesh. They aren't statistical, and leave out the method's own error."}, "search": ["the learned potential PET-MAD, with D3's dispersion, relaxed 30 placings of 3 pairs of endings, and has a work of separation of 2.25 J/m² for this one", "Zr₅Ge₃ ends, before relaxing and in one cell of its face, in Zr₂, Zr₃Ge₃ at 1.4 Å, Zr₂ at 2.8 Å", "ZrTe₅ ends, before relaxing and in one cell of its face, in Te₂, ZrTe at 1.6 Å, Te₂ at 2.1 Å"], "other_endings": ["in the same DFT with Zr₅Ge₃ ending in Zr, Zr₃Ge₃ at 1.4 Å, Zr₂ at 2.8 Å (the cut goes through a plane of Zr₂, and leaves it partly filled, with Zr), which ranks 0.60 J/m² behind: contact potential +1.47 eV and work of separation 1.60 J/m², with a bare work function of 3.10 eV for Zr₅Ge₃ and Te–Zr nearest across (its joined cell's furthest atom, of Te, moved 2.48 Å; less sure, for a rearranged joined cell and a slab that may have changed form)", "in the same DFT with Zr₅Ge₃ ending in Zr₃Ge₃, Zr₂ at 1.4 Å, Zr₃Ge₃ at 2.8 Å, which ranks 1.18 J/m² behind: contact potential +0.51 eV and work of separation 0.99 J/m², with a bare work function of 4.06 eV for Zr₅Ge₃ and Te–Ge nearest across (its joined cell's furthest atom, of Te, moved 1.92 Å; less sure, for a rearranged joined cell)"], "bonding": "shortest distance across 2.83 Å (Te–Zr, the film's atom first); contacts within 1.17 times their covalent radii and 0.7 Å of both atoms' shortest: Te–Zr 20.4 per nm² at 2.83–3.41 Å, Te–Ge 0.9 per nm² at 2.92 Å, Zr–Zr 0.9 per nm² at 3.47 Å", "structure": {"cell_A": [[8.062, 0.0, 0.0], [0.0, 13.963, 0.0], [0.0, 0.0, 40.32]], "symbols": "Zr Zr Zr Ge Ge Ge Zr Zr Zr Zr Zr Ge Ge Ge Zr Zr Zr Zr Zr Ge Ge Ge Zr Zr Zr Zr Zr Ge Ge Ge Zr Zr Zr Zr Zr Ge Ge Ge Zr Zr Zr Zr Zr Ge Ge Ge Zr Zr Zr Zr Zr Ge Ge Ge Zr Zr Zr Zr Zr Ge Ge Ge Zr Zr Zr Zr Zr Ge Ge Ge Zr Zr Zr Zr Zr Ge Ge Ge Zr Zr Te Te Te Zr Te Te Te Te Zr Te Te Te Te Te Te Zr Te Te Te Te Zr Te Te Te Te Te Te Zr Te Te Te Te Zr Te Te Te Te Te Te Zr Te Te Te Te Zr Te Te Te", "substrate_atoms": 80, "positions_from_the_learned_potential_A": [[7.05, 1.75, 7.16], [6.05, 6.98, 7.16], [3.02, 5.23, 7.16], [5.59, 4.28, 7.11], [4.95, 13.96, 7.11], [1.56, 2.7, 7.11], [4.03, 2.33, 8.29], [0.0, 4.65, 8.29], [5.04, 5.23, 9.87], [6.04, 0.0, 9.88], [1.01, 1.75, 9.87], [6.48, 2.74, 9.81], [7.19, 6.98, 9.81], [2.45, 4.25, 9.81], [0.0, 4.65, 11.23], [4.03, 2.33, 11.23], [7.04, 1.77, 12.64], [6.08, 6.98, 12.64], [3.01, 5.21, 12.64], [5.59, 4.27, 12.64], [4.94, 0.0, 12.64], [1.56, 2.71, 12.64], [4.03, 2.33, 14.04], [-0.0, 4.65, 14.04], [5.05, 5.22, 15.37], [6.0, 13.95, 15.52], [1.01, 1.77, 15.43], [6.47, 2.7, 15.47], [7.17, 7.0, 15.41], [2.47, 4.25, 15.41], [0.0, 4.66, 16.82], [4.0, 2.3, 16.94], [6.98, 1.77, 18.26], [6.07, 6.99, 18.07], [3.03, 5.29, 18.03], [5.61, 4.31, 18.1], [4.84, 13.91, 18.32], [1.54, 2.76, 18.16], [3.44, 2.03, 20.12], [0.14, 4.8, 19.71], [3.02, 8.74, 7.16], [2.02, 0.0, 7.16], [7.05, 12.21, 7.16], [1.56, 11.26, 7.11], [0.92, 6.98, 7.11], [5.59, 9.68, 7.11], [8.06, 9.31, 8.29], [4.03, 11.64, 8.29], [1.01, 12.21, 9.87], [2.01, 6.98, 9.88], [5.04, 8.74, 9.87], [2.45, 9.72, 9.81], [3.16, 13.96, 9.81], [6.48, 11.23, 9.81], [4.03, 11.64, 11.23], [0.0, 9.31, 11.23], [3.01, 8.75, 12.64], [2.05, 13.96, 12.64], [7.04, 12.19, 12.64], [1.56, 11.26, 12.64], [0.9, 6.98, 12.64], [5.59, 9.69, 12.64], [8.06, 9.31, 14.04], [4.03, 11.64, 14.04], [1.01, 12.18, 15.49], [1.98, 6.98, 15.38], [5.05, 8.77, 15.42], [2.45, 9.7, 15.42], [3.13, 13.96, 15.42], [6.49, 11.24, 15.5], [4.03, 11.61, 16.92], [8.04, 9.31, 16.94], [3.07, 8.66, 18.0], [1.98, 13.9, 18.04], [7.02, 12.14, 18.43], [1.58, 11.13, 18.29], [0.89, 7.0, 18.12], [5.61, 9.69, 18.24], [0.43, 9.28, 20.23], [3.83, 11.25, 20.04], [6.45, 0.68, 33.21], [6.45, 11.9, 33.21], [0.41, 6.32, 31.84], [4.43, 13.28, 31.51], [6.45, 8.91, 31.13], [6.45, 3.68, 31.13], [0.41, 10.68, 29.97], [0.41, 1.91, 29.98], [6.46, 6.3, 29.63], [6.45, 13.3, 29.31], [0.41, 4.92, 27.94], [0.41, 7.67, 27.94], [4.44, 0.69, 25.85], [4.44, 11.9, 25.86], [6.91, 6.67, 24.62], [6.38, 13.33, 24.15], [5.13, 8.88, 24.15], [4.76, 3.91, 24.3], [6.46, 11.15, 21.24], [6.75, 2.11, 23.32], [1.04, 6.6, 22.52], [4.38, 13.67, 21.87], [6.08, 3.12, 20.69], [6.7, 7.03, 20.89], [2.42, 0.68, 33.21], [2.42, 11.9, 33.21], [4.44, 6.32, 31.84], [0.4, 13.28, 31.51], [2.42, 8.91, 31.13], [2.42, 3.68, 31.13], [4.44, 10.68, 29.97], [4.44, 1.91, 29.98], [2.43, 6.3, 29.63], [2.42, 13.3, 29.31], [4.44, 4.92, 27.94], [4.44, 7.67, 27.94], [0.41, 0.69, 25.85], [0.41, 11.9, 25.86], [2.64, 6.32, 24.89], [2.44, 13.36, 24.25], [0.53, 9.23, 23.43], [0.85, 4.16, 24.16], [2.0, 11.36, 22.25], [2.28, 1.87, 22.78], [4.6, 6.44, 22.83], [0.21, 0.11, 20.24], [2.84, 4.85, 20.89], [3.18, 8.33, 20.86]], "relaxed_positions_A": [[7.05, 1.75, 7.16], [6.05, 6.98, 7.16], [3.02, 5.23, 7.16], [5.59, 4.28, 7.11], [4.95, 13.96, 7.11], [1.56, 2.7, 7.11], [4.03, 2.33, 8.29], [0.0, 4.65, 8.29], [5.04, 5.23, 9.87], [6.04, 0.0, 9.88], [1.01, 1.75, 9.87], [6.48, 2.74, 9.81], [7.19, 6.98, 9.81], [2.45, 4.25, 9.81], [0.0, 4.65, 11.23], [4.03, 2.33, 11.23], [7.04, 1.77, 12.64], [6.08, 6.98, 12.64], [3.01, 5.21, 12.64], [5.59, 4.27, 12.64], [4.94, 0.0, 12.64], [1.56, 2.71, 12.64], [4.03, 2.33, 14.04], [0.0, 4.65, 14.04], [5.04, 5.22, 15.4], [5.98, 13.94, 15.51], [1.0, 1.75, 15.46], [6.47, 2.7, 15.48], [7.17, 6.98, 15.38], [2.46, 4.23, 15.43], [-0.01, 4.67, 16.85], [4.0, 2.28, 16.98], [6.97, 1.74, 18.3], [6.11, 6.97, 18.05], [3.03, 5.23, 18.08], [5.6, 4.29, 18.16], [4.83, 13.9, 18.42], [1.53, 2.75, 18.23], [3.43, 2.09, 20.26], [0.14, 4.74, 19.75], [3.02, 8.74, 7.16], [2.02, 0.0, 7.16], [7.05, 12.21, 7.16], [1.56, 11.26, 7.11], [0.92, 6.98, 7.11], [5.59, 9.68, 7.11], [8.06, 9.31, 8.29], [4.03, 11.64, 8.29], [1.01, 12.21, 9.87], [2.01, 6.98, 9.88], [5.04, 8.74, 9.87], [2.45, 9.72, 9.81], [3.16, 13.96, 9.81], [6.48, 11.23, 9.81], [4.03, 11.64, 11.23], [0.0, 9.31, 11.23], [3.01, 8.75, 12.64], [2.05, 13.96, 12.64], [7.04, 12.19, 12.64], [1.56, 11.26, 12.64], [0.9, 6.98, 12.64], [5.59, 9.69, 12.64], [8.06, 9.31, 14.04], [4.03, 11.64, 14.04], [1.01, 12.17, 15.47], [1.98, 6.97, 15.38], [5.05, 8.73, 15.39], [2.46, 9.69, 15.41], [3.13, 13.95, 15.41], [6.48, 11.23, 15.48], [4.02, 11.61, 16.93], [8.06, 9.27, 16.88], [3.08, 8.64, 18.01], [2.0, 13.9, 18.04], [7.03, 12.14, 18.26], [1.58, 11.13, 18.28], [0.92, 6.96, 18.14], [5.6, 9.65, 18.23], [0.32, 9.17, 19.98], [3.76, 11.5, 20.09], [6.48, 1.06, 33.48], [6.48, 12.27, 33.48], [0.44, 6.7, 32.11], [4.47, 13.65, 31.78], [6.48, 9.28, 31.4], [6.48, 4.06, 31.4], [0.44, 11.06, 30.24], [0.44, 2.28, 30.25], [6.49, 6.67, 29.9], [6.48, 13.68, 29.58], [0.44, 5.3, 28.21], [0.44, 8.05, 28.21], [4.47, 1.07, 26.12], [4.48, 12.28, 26.13], [6.96, 6.95, 24.71], [6.39, 13.76, 24.49], [5.09, 9.21, 24.14], [4.51, 4.08, 24.35], [6.43, 11.02, 20.9], [6.74, 2.54, 23.65], [1.06, 6.97, 22.56], [4.61, 13.83, 22.14], [6.13, 3.08, 20.76], [6.68, 6.96, 20.93], [2.45, 1.06, 33.48], [2.45, 12.27, 33.48], [4.47, 6.7, 32.11], [0.43, 13.65, 31.78], [2.45, 9.28, 31.4], [2.45, 4.06, 31.4], [4.47, 11.06, 30.24], [4.47, 2.28, 30.25], [2.46, 6.67, 29.9], [2.45, 13.68, 29.58], [4.47, 5.3, 28.21], [4.47, 8.05, 28.21], [0.44, 1.07, 26.12], [0.44, 12.28, 26.13], [2.62, 6.95, 25.01], [2.48, 13.72, 24.46], [0.43, 9.65, 23.35], [0.91, 4.7, 24.42], [2.25, 11.63, 22.53], [1.82, 1.83, 22.66], [4.62, 6.67, 22.99], [0.23, 0.04, 20.24], [2.8, 4.97, 21.0], [3.09, 8.59, 20.9]], "largest_force_eV_per_A": 0.059}, "notes_on_the_results": {"warnings": ["ZrTe₅ has few states at its Fermi level, which its faces, strain or doping can therefore move, and it's calculated without spin–orbit coupling. On this k-mesh its slab shows a gap of 0.27 eV, within which that level is unsure, and the standard errors allow half of it.", "The joined cell has rearranged, moving an atom of Te in ZrTe₅ by 2.3 Å, and another search could end elsewhere.", "The crystals have begun to react or mix, and the values include that. These atoms have lost at least half of their shortest bonds to their own crystal, and are bonded to the other: 1 Te of ZrTe₅ (from Zr to Zr).", "In the joined cell, through much of the slab of ZrTe₅, some distances between neighbours have changed by about 0.6 Å beyond any strain, so it may no longer have the structure that is named."]}, "run_times": ["structure search with the learned potential PET-MAD and D3 (128 atoms): 270 s on 16 vCPUs (AMD EPYC).", "r²SCAN+rVV10 relaxation of a slab in our DFT code, 7 runs (48 to 128 atoms): 112 to 1,042 s each on 16 vCPUs (Intel Xeon).", "r²SCAN+rVV10 single point of a slab in our DFT code, 6 runs (80 to 128 atoms): 103 to 945 s each on 60 vCPUs (Intel Xeon).", "r²SCAN+rVV10 single point of a slab in our DFT code (48 atoms): 173 s on 16 vCPUs (Intel Xeon)."]}